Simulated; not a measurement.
{"formula": "Y2RhPtIn4", "space_group": "Amm2", "property": "optical response and colour of a metal", "method": {"name": "r²SCAN", "program": "dft", "known_error": "In our tests on 21 metals, its reflectance near 633 nm missed the measured one by 4 percentage points in the median, but by 19 to 28 in copper, TiN and AuAl₂, and in an earlier test by 38 in VN."}, "notes": ["The spectrum is that of independent particles, without local fields or spin–orbit coupling. The free electrons' damping isn't calculated, but taken as 0.1 eV. The transitions between bands are smeared by 0.1 eV, and their lifetimes, which would smooth peaks and dips, are left out.", "A reflectance is a flat surface's at normal incidence, and the colour is that of its mirror reflection in daylight. They and ε are means over polarisations. The film is free-standing and has that mean ε, and the sunlight is AM1.5G. The sphere is far smaller than the wavelength, and a value for a range is a mean over photon energy.", "The lowest plasmon is taken as the first energy at which ε₁ rises through zero with an ε₂ under 2, or under 5 if that zero is sharp. The strongest peak of energy loss can lie far higher. Over 8 eV ε₁ often grazes zero, so the plasmon can be many eV wide, and another zero could have counted. Its energy hasn't been tested against measurement."], "values": {"unscreened_plasma_energy_of_free_electrons_eV": 4.08, "least_unscreened_plasma_energy_over_polarisations_eV": 3.83, "polarisation_of_plasmon_and_onset": "along b", "lowest_plasmon_eV": 12.58, "interband_onset_eV": null, "reflectance_percent": {"450 nm": 50, "550 nm": 50, "633 nm": 53, "650 nm": 54}, "permittivity_at_633_nm": {"ε1": -0.69, "ε2": 18}, "interband_ε2": {"0.5 eV": 40, "0.75 eV": 35, "1 eV": 26, "1.25 eV": 21, "1.5 eV": 22, "2 eV": 18, "3 eV": 14, "5 eV": 7.8}, "plasmonic_quality_−ε1/ε2_at_633_nm": 0.04, "colour_CIELAB": {"L*": 76, "a*": 3, "b*": 0, "C*": 3}, "sunlight_absorbed_by_an_opaque_piece_percent": 44, "daylight_through_a_10_nm_film_percent": 27, "width_of_hyperbolic_range_eV": 0.0, "absorption_of_a_small_sphere_in_water_um2_per_um3": {"400 to 700 nm": 16, "700 to 1350 nm": 6.0}, "mean_interband_ε2_from_800_to_2500_nm": 28}, "structure": {"cell": {"a": 7.652, "b": 4.403, "c": 10.384}, "sites": [["Y", "2a", 0, 0, 0], ["Y", "2b", 0.5, 0, 0.1423], ["Rh", "2a", 0, 0, 0.2824], ["Pt", "2b", 0.5, 0, 0.8553], ["In", "4c", 0.1975, 0, 0.7105], ["In", "4c", 0.2973, 0, 0.4287]], "relaxed_in": "r²SCAN", "starting_structure": "a calculated one from the Open Quantum Materials Database"}, "ground_state": {"method": "r²SCAN", "program": "dft", "energy_above_hull_meV_per_atom": 17, "magnetic_order": "none"}, "notes_on_the_results": {"notes": ["The free electrons' plasma energy is 4.08 eV (3.8 along a, 4.3 along b and 4.0 along c). The plasmon is given for light polarised along b, where the crystal conducts best. That polarisation's ε₁ first rises through zero at 1.30 eV, but with an ε₂ of 17 that is too damped to count as a plasmon. The lowest zero that is sharp, or has little loss, is the plasmon at 12.58 eV.", "For light polarised along b, the ε₂ of the transitions between bands is already over 1 at 0.3 eV, the lowest energy that is looked at, so no onset is given. A clear window, in which it stays under 1 just above the plasmon, is looked for only where the plasmon lies under 5 eV.", "At 633 nm, by axis, ε is −0.18 + 17i along a, −3.8 + 15i along b and 1.9 + 22i along c. Depending on the polarisation, it reflects 52% along a, 54% along b and 54% along c, a contrast of 3 points by the unrounded values.", "The absorption of a small sphere of it in water has no strong, clear peak between 0.5 and 5 eV, but rises to 67 μm² per μm³ by 5 eV. The sphere's plasmon needs ε₁ near −3.5 and a small ε₂.", "From 1.60 eV to 4.65 eV, ε₁ is negative for one polarisation and positive for another, and that is the widest of several such stretches. But to count as hyperbolic it has to be larger in size than ε₂ in both, and no such range is 0.05 eV wide. Within that stretch it comes nearest at 3.96 eV, where ε is −3.7 + 9.9i along a, 2.3 + 9.7i along b and −0.41 + 8.0i along c."]}, "run_times": {"this_property": ["r²SCAN single point with independent-particle optics (8 atoms, 400 k-points, 200-point k-mesh for the optics, 126 bands, k·p interpolation between the k-points): 58 s on 4 vCPUs (AMD EPYC)."]}}